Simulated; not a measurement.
{"title": "Hydrogen abstraction by a radical, on AlN(10-10), with one NH₂ on each top Al and one H on each top N: first AlMe₂(OiPr) monomer binds at N–H and loses Me as CH₄; and in this step the radical NH₂ takes a hydrogen from the grafted group's Me", "sort": "hydrogen abstraction by a radical", "process": "Steps of this sort occur in a plasma's half-cycle of atomic layer deposition. These molecules and this surface are one of many combinations that were calculated for comparison, and need not be a working process.", "equation": "N–AlMe(OiPr)* + NH₂ → N–Al(OiPr)(CH₂)* + NH₃", "notation": "A star marks what is bound to the surface. The atoms before a grafted atom count the surface's hydrogens that its ligands have taken, and it may be bonded to more. Me is methyl and OiPr is isopropoxo.", "surface": "AlN(10-10), with one NH₂ on each top Al and one H on each top N, carrying the product of N–H* + AlMe₂(OiPr) → N–AlMe(OiPr)* + CH₄. Its Al atom is bonded to one N and one NH₂ of the face's own", "molecules": ["AlMe₂(OiPr), isopropoxodimethylaluminium (DMAI)", "NH₂, amino radical"], "series": [{"series": "on several surfaces: first AlMe₂(OiPr) monomer binds at X–H and loses Me as CH₄; and in this step the radical NH₂ takes a hydrogen from the grafted group's Me", "what_changes": "the surface", "here": "AlN(10-10), with one NH₂ on each top Al and one H on each top N"}, {"series": "on AlN(10-10), with one NH₂ on each top Al and one H on each top N: first a precursor of Al binds at N–H and loses Me as CH₄; and in this step the radical NH₂ takes a hydrogen from the grafted group's Me", "what_changes": "the rest of the precursor", "here": "AlMe₂(OiPr) monomer"}, {"series": "on AlN(10-10), with one NH₂ on each top Al and one H on each top N: first AlMe₂(OiPr) monomer binds at N–H and loses Me as CH₄; and in this step the radical NH₂ takes a hydrogen from the grafted group's L", "what_changes": "which ligand L reacts", "here": "Me"}, {"series": "on AlN(10-10), with one NH₂ on each top Al and one H on each top N: first AlMe₂(OiPr) monomer binds at N–H and loses Me as CH₄; and in this step the radical R takes a hydrogen from the grafted group's Me", "what_changes": "the radical R", "here": "NH₂"}], "method": {"slab": "The slab was cut from the bulk crystal, with 4 bilayers and the same ending on its back. That and the lowest 2 bilayers are held. The best arrangements from annealing with the learned potential PET-MAD-S were at most 0.01 eV lower in DFT. The cell has r²SCAN+rVV10's own lattice constants. For this record DFT relaxed all but the 72 held atoms of the slab's 159 (Al₄₉C₄H₄₅N₆₀O), in a periodic cell of 10.56 by 9.95 Å at 118° (0.93 nm²) that is 30 Å high. Any DFT that went into making the slab beforehand, as for its lattice constants, was done in our DFT code, another plane-wave PAW code.", "dft": "Plane-wave PAW DFT in VASP 6.6.1, with a cutoff of 500 eV, the Γ point alone, Gaussian smearing of 0.01 eV and a dipole correction. Each gas is one molecule in a box, at the same cutoff. The PAW datasets are VASP's Al, C_GW_new, H_GW, N_GW_new and O_GW_new, whose projectors are applied in real space on slabs. Structures were converged on r²SCAN+rVV10's own forces, to 0.03 eV/Å unless a doubt says otherwise, by our optimiser, in which a learned potential only chooses the next point. Each energy is then a single point from a fresh start, with its total moment held at a whole number. Where a closed shell on a slab had orbitals that polarise easily, or a narrow gap, a start with opposed moments was tried too, and a triplet if that won, if the gap was narrow or, in r²SCAN+rVV10, if one atom had filled and empty levels close together. A molecule with a small gap was tried at other total moments. Other methods began from r²SCAN+rVV10's moments, and on a slab kept an open shell's total. The lowest state is given, and that search can miss a lower one. The values in HSE06-D3(BJ), rev-vdW-DF2 and RPBE are such single points on r²SCAN+rVV10's structures, and not those methods' own minima or saddles. RPBE has no dispersion term, so can put a state that dispersion binds, as it does a large adsorbed molecule, far too high. The values on a finer k-mesh are single points on the same structures. Short launches in RPBE start each run, seed its spins, and print the charges of r²SCAN+rVV10's orbitals, which they then hold still. Their energies and forces, of which VASP can warn, aren't used.", "search": "The radical was set down by rule at the 2 most open sites, and the path was sought in DFT from there, with no wider search. Each saddle has a negative curvature in DFT, and was followed down on both sides. Another path, or another reaction altogether, may exist.", "zero_point_terms": "They are harmonic, from the vibrations of 8 atoms at and around the reacting bonds, with all the others held. Each is for r²SCAN+rVV10's own states, and needn't suit a method whose value is between others. DFT's are from central differences of 0.03 Å, which soften the turning of an X–H, so that a free H₂'s or HF's reads up to about 200i cm⁻¹. "}, "known_errors": ["This sort of step hasn't been checked against measurements. Where 17 of our saddles' energies from the gas were set against experiments, mostly for small molecules on silicon and metals, r²SCAN+rVV10 was off by 0.38 eV on average (70% of their mean size), and too low in 16. On the same structures the error was 0.30 eV (55%) in rev-vdW-DF2, 0.28 eV (51%) in RPBE. These checks, and any counts of repeated searches, are from calculations in our DFT code, another code. On our DFT code's structures for 81 cases, VASP's barriers and energies differed from that code's by a mean 0.016 eV in r²SCAN+rVV10 (1.4% of their mean size), by 0.009 eV or less in HSE06-D3(BJ) and RPBE (under 1%), and by 0.031 eV in rev-vdW-DF2 (3%). In the 38 quickest of 64 cases that were repeated whole, r²SCAN+rVV10's values differed by a median 0.013 eV (1%). But three of those searches ended with another path or site, and had values up to fourfold, or 1.5 eV, apart.", "In our DFT code, a finer k-mesh moved barriers and reaction energies by under 0.01 eV on average (under 1%), and by 0.17 eV at most.", "Energies are electronic ones, extrapolated to no smearing, with no zero-point, thermal or entropy terms and no spin–orbit coupling. They hold for this slab and coverage, and the slab's size wasn't varied for this case."], "reacting_bonds": {"site_and_mechanism": "from a CH₃ bonded to one Al", "bonds_to_form": ["N160–H148"], "bonds_to_break": ["C145–H148"]}, "outcome": "One saddle was found on the path.", "values": [{"quantity": "barrier", "definition": "The energy of the saddle less that of the adsorbed complex. The path itself starts 0.20 eV above the latter, and no barrier between those two was calculated.", "eV": {"r²SCAN+rVV10": 0.36, "HSE06-D3(BJ)": 0.39, "rev-vdW-DF2": 0.27, "RPBE": 0.16, "r²SCAN+rVV10 on a finer k-mesh": 0.36}, "agreement": "The slab's 3 methods with dispersion span 0.12 eV, or 33% of r²SCAN+rVV10's value.", "zero_point_term_to_add_eV": {"r²SCAN+rVV10": -0.12}}, {"quantity": "saddle's energy from the gas", "definition": "The energy of the saddle less that of the reactants apart. It's negative where the saddle lies below the gas's level.", "eV": {"r²SCAN+rVV10": -0.06, "HSE06-D3(BJ)": 0.03, "rev-vdW-DF2": -0.19, "RPBE": 0.17, "r²SCAN+rVV10 on a finer k-mesh": -0.06}, "agreement": "The slab's 3 methods with dispersion lie on both sides of zero, and span 0.22 eV. RPBE, without dispersion, has the opposite sign to r²SCAN+rVV10.", "zero_point_term_to_add_eV": {"r²SCAN+rVV10": -0.02}}, {"quantity": "reverse barrier", "definition": "The energy of the saddle less that of the path's end.", "eV": {"r²SCAN+rVV10": 0.65, "HSE06-D3(BJ)": 0.73, "rev-vdW-DF2": 0.56, "RPBE": 0.66, "r²SCAN+rVV10 on a finer k-mesh": 0.65}, "agreement": "The slab's 3 methods with dispersion span 0.17 eV, or 26% of r²SCAN+rVV10's value.", "zero_point_term_to_add_eV": {"r²SCAN+rVV10": -0.13}}, {"quantity": "adsorption energy", "definition": "The energy of the adsorbed complex less that of the reactants apart. It's negative where the gas binds, before it reacts. Only places near the reacting sites were searched.", "eV": {"r²SCAN+rVV10": -0.42, "HSE06-D3(BJ)": -0.36, "rev-vdW-DF2": -0.45, "RPBE": 0.02, "r²SCAN+rVV10 on a finer k-mesh": -0.42}, "agreement": "The slab's 3 methods with dispersion agree on the sign, and span 0.09 eV, or 21% of r²SCAN+rVV10's value.", "zero_point_term_to_add_eV": {"r²SCAN+rVV10": 0.1}}, {"quantity": "reaction energy", "definition": "The energy of the products apart less that of the reactants apart. It's negative where the step releases energy. The surface after was relaxed from this path's end, and may not be in its lowest form.", "eV": {"r²SCAN+rVV10": -0.46, "HSE06-D3(BJ)": -0.46, "rev-vdW-DF2": -0.51, "RPBE": -0.5, "r²SCAN+rVV10 on a finer k-mesh": -0.46}, "agreement": "The slab's 3 methods with dispersion agree on the sign, and span 0.05 eV, or 11% of r²SCAN+rVV10's value. RPBE, without dispersion, has the same sign as r²SCAN+rVV10.", "zero_point_term_to_add_eV": {"r²SCAN+rVV10": 0.06}}, {"quantity": "reaction energy before anything leaves", "definition": "The energy of the path's end less that of the reactants apart.", "eV": {"r²SCAN+rVV10": -0.71, "HSE06-D3(BJ)": -0.71, "rev-vdW-DF2": -0.74, "RPBE": -0.48, "r²SCAN+rVV10 on a finer k-mesh": -0.71}, "agreement": "The slab's 3 methods with dispersion agree on the sign, and span 0.03 eV, or 4% of r²SCAN+rVV10's value. RPBE, without dispersion, has the same sign as r²SCAN+rVV10.", "zero_point_term_to_add_eV": {"r²SCAN+rVV10": 0.11}}, {"quantity": "desorption energy of what leaves", "definition": "The energy of the products apart less that of the path's end. It includes the surface's relaxation afterwards, and no barrier to it was searched for.", "eV": {"r²SCAN+rVV10": 0.25, "HSE06-D3(BJ)": 0.24, "rev-vdW-DF2": 0.23, "RPBE": -0.02, "r²SCAN+rVV10 on a finer k-mesh": 0.25}, "agreement": "The slab's 3 methods with dispersion agree on the sign, and span 0.02 eV, or 8% of r²SCAN+rVV10's value.", "zero_point_term_to_add_eV": {"r²SCAN+rVV10": -0.04}}], "rate_constants": {"about": "log₁₀ of rates in s⁻¹ over one saddle at one site, by harmonic transition-state theory. Each takes its method's energies, and r²SCAN+rVV10's quantum vibrations of the atoms that the zero-point terms cover, with those under 50 cm⁻¹ raised to that. The spread is that of the methods with dispersion. It isn't the whole error, since tunnelling, other paths, anharmonic motion and the other atoms' entropy are left out. None is given where a barrier is too low for the theory, or from a molecule that the method binds by under 3kT. They haven't been checked against measurements, and aren't rates of growth or etching.", "tables": [{"of": "From the gas over the saddle. It's for a free site and an ideal gas at 1 Torr, and holds while adsorbed molecules mostly desorb again. None is given where they would mostly fill the site.", "rates": [{"celsius": 100, "log10_per_second": {"r²SCAN+rVV10": 4.3, "HSE06-D3(BJ)": 3.1, "rev-vdW-DF2": null, "RPBE": 1.2}}, {"celsius": 200, "log10_per_second": {"r²SCAN+rVV10": 4.1, "HSE06-D3(BJ)": 3.2, "rev-vdW-DF2": null, "RPBE": 1.6}}, {"celsius": 300, "log10_per_second": {"r²SCAN+rVV10": 4.0, "HSE06-D3(BJ)": 3.2, "rev-vdW-DF2": null, "RPBE": 1.9}}, {"celsius": 400, "log10_per_second": {"r²SCAN+rVV10": 3.9, "HSE06-D3(BJ)": 3.3, "rev-vdW-DF2": 4.9, "RPBE": 2.2}, "spread_in_decades": 1.6}]}, {"of": "From the adsorbed complex over the saddle. The molecule can desorb instead, so this doesn't rank gases by how readily they react.", "rates": [{"celsius": 100, "log10_per_second": {"r²SCAN+rVV10": 9.8, "HSE06-D3(BJ)": 9.5, "rev-vdW-DF2": 11.1, "RPBE": null}, "spread_in_decades": 1.6}, {"celsius": 200, "log10_per_second": {"r²SCAN+rVV10": 10.6, "HSE06-D3(BJ)": 10.3, "rev-vdW-DF2": 11.6, "RPBE": null}, "spread_in_decades": 1.3}, {"celsius": 300, "log10_per_second": {"r²SCAN+rVV10": 11.1, "HSE06-D3(BJ)": 10.8, "rev-vdW-DF2": 11.9, "RPBE": null}, "spread_in_decades": 1.1}, {"celsius": 400, "log10_per_second": {"r²SCAN+rVV10": 11.4, "HSE06-D3(BJ)": 11.2, "rev-vdW-DF2": 12.1, "RPBE": null}, "spread_in_decades": 0.9}]}, {"of": "Backwards from the path's end over the saddle. The molecule can desorb instead, so this doesn't rank gases by how readily they react.", "rates": [{"celsius": 100, "log10_per_second": {"r²SCAN+rVV10": 4.8, "HSE06-D3(BJ)": 3.7, "rev-vdW-DF2": 6.1, "RPBE": null}, "spread_in_decades": 2.4}, {"celsius": 200, "log10_per_second": {"r²SCAN+rVV10": 6.2, "HSE06-D3(BJ)": 5.4, "rev-vdW-DF2": 7.2, "RPBE": null}, "spread_in_decades": 1.8}, {"celsius": 300, "log10_per_second": {"r²SCAN+rVV10": 7.2, "HSE06-D3(BJ)": 6.5, "rev-vdW-DF2": 8.0, "RPBE": null}, "spread_in_decades": 1.5}, {"celsius": 400, "log10_per_second": {"r²SCAN+rVV10": 7.8, "HSE06-D3(BJ)": 7.2, "rev-vdW-DF2": 8.5, "RPBE": null}, "spread_in_decades": 1.3}]}]}, "notes": ["A separate search over sites and conformers found no product of this equation alone that lies more than 0.05 eV below this path's.", "The adsorbed complex was relaxed from one that another case's search had found.", "HSE06-D3(BJ)'s exact exchange is on VASP's coarser grid (PRECFOCK = Fast). "], "states": {"about": "All of these are r²SCAN+rVV10's, unless a key names another method. An atom's number is its place in the cell, and a bonded neighbour is any atom within about 1.3 times the sum of the covalent radii, which at a saddle can be a mere contact. Energies count from the surface before the step, with any arriving gas far away. An imaginary wavenumber is from DFT's curvature along a direction that the optimiser's model gave, so its size is roughly a lower limit. Stiff vibrations are the harmonic ones above 1300 cm⁻¹, of the atoms around the reacting bonds alone. An atom's moment is that within its Voronoi cell. A slab's gap and edges are those of the whole thin slab at its k-points, surface states and underside included, so they aren't the material's own. Where a molecule has no bound empty level, its LUMO is a state of its box. The dipole is the whole cell's, and is positive where its positive end is on top. Bader's charges are from VASP's smooth valence density, in basins that critic2 found, and in tests lay up to 0.23 e from those of our DFT code (about 6% of Si's, and 10% of H's). ", "in_order": [{"state": "the surface before the step", "is": "a minimum", "lengths_Å": {"C145–H148": 1.1}, "stiff_vibrations_per_cm": [1452, 1464, 2978, 3038, 3063], "bonded_neighbours_Å": {"C145": "H146 1.10, H147 1.10, H148 1.10, Al144 1.99", "H148": "C145 1.10"}, "bader_charges_e": {"C145": -0.59, "H148": -0.05}, "gap_eV": {"r²SCAN+rVV10": 4.17, "HSE06-D3(BJ)": 4.92}, "band_edges_from_the_vacuum_eV": {"r²SCAN+rVV10": {"highest_filled": -5.24, "lowest_empty": -1.06}, "HSE06-D3(BJ)": {"highest_filled": -5.89, "lowest_empty": -0.97}}, "dipole_e_Å": 0.02}, {"state": "the arriving gas", "is": "a molecule of NH₂", "stiff_vibrations_per_cm": [1527, 3339, 3430], "bonded_neighbours_Å": {"N160": "H161 1.03, H162 1.03"}, "bader_charges_e": {"N160": -0.76}, "moments_muB": {"molecule": 1.0, "N160": 0.86}, "homo_lumo_gap_eV": {"r²SCAN+rVV10": 3.94, "HSE06-D3(BJ)": 5.16}}, {"state": "the adsorbed complex", "is": "a minimum off the path, the lowest that was found with the gas whole, which may lie at another site", "energy_eV": -0.42, "lengths_Å": {"N160–H102": 2.12, "H162–N103": 2.19}, "stiff_vibrations_per_cm": [1457, 1462, 1548, 2983, 3039, 3068, 3253, 3421], "bonded_neighbours_Å": {"H102": "N100 1.02", "N103": "H105 1.01, H104 1.02, Al87 1.84", "N160": "H161 1.03, H162 1.03", "H162": "N160 1.03"}, "bader_charges_e": {"H102": 0.46, "N103": -1.62, "N160": -0.9, "H162": 0.44, "sum over the atoms from the gas": -0.08}, "moments_muB": {"cell": 1.0, "N160": 0.79}, "gap_eV": {"r²SCAN+rVV10": 1.94, "HSE06-D3(BJ)": 3.01}, "dipole_e_Å": 0.04}, {"state": "the path's start", "is": "a minimum", "energy_eV": -0.22, "lengths_Å": {"N160–H148": 2.28, "C145–H148": 1.1}}, {"state": "the saddle", "is": "a saddle", "energy_eV": -0.06, "lengths_Å": {"N160–H148": 1.38, "C145–H148": 1.25}, "angles_deg": {"C145–H148–N160": 164}, "imaginary_wavenumber_per_cm": 1075, "stiff_vibrations_per_cm": [1356, 1416, 1528, 3010, 3078, 3371, 3464], "bonded_neighbours_Å": {"C145": "H146 1.10, H147 1.10, H148 1.25, Al144 1.99", "H148": "C145 1.25", "N160": "H162 1.02, H161 1.02"}, "bader_charges_e": {"C145": -0.74, "H148": 0.21, "N160": -1.0}, "moments_muB": {"cell": 1.0, "N160": 0.49, "C145": 0.28}, "gap_eV": {"r²SCAN+rVV10": 1.98, "HSE06-D3(BJ)": 2.98}, "dipole_e_Å": 0.15}, {"state": "the path's end", "is": "a minimum", "energy_eV": -0.71, "lengths_Å": {"N160–H148": 1.02, "C145–H148": 2.44}, "stiff_vibrations_per_cm": [1380, 1645, 1654, 3029, 3117, 3411, 3530, 3564], "bonded_neighbours_Å": {"C145": "H146 1.09, H147 1.10, Al144 1.96", "H148": "N160 1.02", "N160": "H162 1.01, H161 1.01, H148 1.02"}, "bader_charges_e": {"C145": -0.77, "H148": 0.44, "N160": -1.25}, "moments_muB": {"cell": 1.0, "C145": 0.68}, "gap_eV": {"r²SCAN+rVV10": 2.56, "HSE06-D3(BJ)": 3.45}, "dipole_e_Å": 0.25}, {"state": "the surface after the step", "is": "a minimum", "stiff_vibrations_per_cm": [1387, 3043, 3119], "bonded_neighbours_Å": {"C145": "H146 1.09, H147 1.10, Al144 1.96"}, "bader_charges_e": {"C145": -0.77}, "moments_muB": {"cell": 1.0, "C145": 0.69}, "gap_eV": {"r²SCAN+rVV10": 2.7, "HSE06-D3(BJ)": 3.6}, "band_edges_from_the_vacuum_eV": {"r²SCAN+rVV10": {"highest_filled": -5.2, "lowest_empty": -2.5}, "HSE06-D3(BJ)": {"highest_filled": -5.79, "lowest_empty": -2.19}}, "dipole_e_Å": 0.04}, {"state": "the leaving gas", "is": "a molecule of NH₃", "lengths_Å": {"N160–H148": 1.01}, "stiff_vibrations_per_cm": [1663, 1665, 3450, 3571, 3574], "bonded_neighbours_Å": {"H148": "N160 1.01", "N160": "H162 1.01, H161 1.01, H148 1.01"}, "bader_charges_e": {"H148": 0.4, "N160": -1.22}, "homo_lumo_gap_eV": {"r²SCAN+rVV10": 6.21, "HSE06-D3(BJ)": 6.75}}]}, "structures": {"about": "Positions in Å of the reacting groups and the atoms that hold them, with the vacuum along +z. The slab is periodic in its plane, so two bonded atoms may be printed a cell apart. The minima and saddles are r²SCAN+rVV10's.", "the path's start": "Al144 4.22 2.18 19.40; C145 3.19 1.04 20.66; H146 2.62 0.21 20.24; H147 2.51 1.63 21.30; H148 3.92 0.57 21.33; N160 4.25 -1.55 22.07; H161 4.81 -1.13 22.82; H162 3.29 -1.51 22.44", "the saddle": "Al144 4.20 2.16 19.39; C145 3.06 1.05 20.58; H146 2.37 0.29 20.19; H147 2.53 1.63 21.35; H148 3.82 0.30 21.21; N160 4.34 -0.64 22.07; H161 4.80 -0.01 22.73; H162 3.49 -0.93 22.56", "the path's end": "Al144 4.19 2.15 19.39; C145 2.99 1.05 20.48; H146 2.66 0.02 20.30; H147 2.52 1.44 21.39; H148 4.22 -0.46 21.95; N160 4.47 -1.44 22.03; H161 5.40 -1.48 22.44; H162 3.84 -1.85 22.71"}, "run_times": ["search for the lowest product with the learned potential PET-MAD and D3(BJ), 2 runs (162 to 164 atoms): 593 to 637 s each on 16 vCPUs (AMD EPYC, Intel Xeon).", "first guesses at the step's saddles with the learned potential PET-MAD and D3(BJ) (164 atoms): 945 s on 16 vCPUs (AMD EPYC).", "relaxations with a learned potential, and not DFT (159 atoms): 64 s on one shared H100.", "checks of the proposed structures with the learned potential PET-MAD and D3(BJ) (164 atoms): 55 s on 8 vCPUs (AMD EPYC).", "r²SCAN+rVV10 relaxation in VASP, with the learned potential PET-MAD choosing the steps, 13 runs (144 to 162 atoms): 250 to 1,329 s each on 32 vCPUs (AMD EPYC, Intel Xeon).", "r²SCAN+rVV10 single point in VASP, after a rough start in RPBE, 21 runs (144 to 162 atoms): 190 to 895 s each on 32 vCPUs (AMD EPYC, Intel Xeon).", "r²SCAN+rVV10 relaxation of a molecule in VASP, with the learned potential PET-MAD choosing the steps, 3 runs (3 to 20 atoms): 104 to 2,907 s each on 8 vCPUs (AMD EPYC, Intel Xeon).", "r²SCAN+rVV10 single point of a molecule in VASP, after a rough start in RPBE, 5 runs (3 to 20 atoms): 73 to 290 s each on 8 vCPUs (AMD EPYC, Intel Xeon).", "relaxations with the learned potential PET-MAD and D3(BJ) (159 atoms): 257 s on 16 vCPUs (AMD EPYC).", "r²SCAN+rVV10 search for saddles and their ends in VASP, with the learned potential PET-MAD choosing the steps (162 atoms): 6,324 s on 32 vCPUs (AMD EPYC).", "rev-vdW-DF2 single point of a molecule in VASP, after a rough start in RPBE, 2 runs (3 to 4 atoms): 59 to 164 s each on 8 vCPUs (AMD EPYC, Intel Xeon).", "RPBE single point of a molecule in VASP, after a rough start in RPBE, 2 runs (3 to 4 atoms): 13 to 84 s each on 8 vCPUs (AMD EPYC, Intel Xeon).", "HSE06-D3(BJ) single point of a molecule in VASP, after a rough start in RPBE, 2 runs (3 to 4 atoms): 47 to 76 s each on 8 vCPUs (AMD EPYC, Intel Xeon).", "rev-vdW-DF2 single point in VASP, after a rough start in RPBE, 5 runs (158 to 162 atoms): 238 to 337 s each on 16 vCPUs (AMD EPYC, Intel Xeon).", "RPBE single point in VASP, after a rough start in RPBE, 5 runs (158 to 162 atoms): 243 to 476 s each on 16 vCPUs (AMD EPYC, Intel Xeon).", "HSE06-D3(BJ) single point in VASP, after a rough start in RPBE, 5 runs (158 to 162 atoms): 335 to 1,392 s each on 32 vCPUs (AMD EPYC, Intel Xeon).", "r²SCAN+rVV10 force constants by finite differences in VASP, 5 runs (158 to 162 atoms): 2,314 to 6,284 s each on 32 vCPUs (AMD EPYC, Intel Xeon).", "r²SCAN+rVV10 force constants by finite differences in VASP, 2 runs (3 to 4 atoms): 561 to 2,277 s each on 8 vCPUs (AMD EPYC, Intel Xeon)."]}